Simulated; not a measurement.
{"formula": "GdBiO3", "space_group": "Cm", "property": "relaxed structure and formation energy", "method": {"name": "r²SCAN", "program": "dft", "known_error": "On oxides and halides in our tests, it missed measured formation enthalpies by 0.07 eV per atom and volumes by 1% on average. Its competing phases and elements may have used any of our builds. Put on one zero, their energies agreed within 0.13 meV per atom in nine of ten, but about one magnetic run in fifty ended in another state."}, "notes": ["A learned potential took the relaxation's first steps, and DFT finished it. No distortion of lower symmetry was looked for, except any that an order of spins or orbitals brings, so the crystal may be unstable against one.", "The values with spin–orbit coupling rest on a further run, with no atom moved and the spins started along c. All the others leave it out. In our tests on four compounds of Pb, formation energies lay 0.12 eV per atom below measured enthalpies on average without the coupling, and 0.03 below with it.", "The hull is built from a list of measured and predicted phases of these elements, in the same method. Most of those were relaxed by a learned potential and then loosely by DFT, which in a few left the potential's cell as it was.", "Without spin–orbit coupling, which lowers free atoms of Tl, Pb, Bi and Po, the cohesive energy is too high.", "A label such as Bi1 counts that element's sites, in the structure's order.", "The formation energy is relative to ferromagnetic hcp Gd, rhombohedral Bi and O₂ molecules.", "Its gap is called direct or indirect in the zone of the magnetic cell, which is twice as large as the crystal's primitive cell and folds its bands.", "With spin–orbit coupling a gap in r²SCAN is usually too narrow, so it needn't be nearer the real one than the gap without.", "r²SCAN can choose the wrong magnetic order, or give one to a crystal that really has none."], "structure": {"cell": {"a": 8.934, "b": 8.694, "c": 4.452, "beta": 89.48}, "sites": [["Gd", "4b", 0, 0.2441, 0], ["Bi", "2a", 0.1872, 0, 0.5162], ["Bi", "2a", 0.7133, 0, 0.64], ["O", "2a", 0.1074, 0, 0.9812], ["O", "2a", 0.4974, 0, 0.856], ["O", "4b", 0.0345, 0.1859, 0.4924], ["O", "4b", 0.2593, 0.3202, 0.9395]], "relaxed_in": "r²SCAN", "before_relaxation": {"source": "a calculated one from the Alexandria database", "space_group": "Cm", "cell": {"a": 9.018, "b": 8.801, "c": 4.486, "beta": 90.22}, "sites": [["Gd", "4b", 0, 0.244, 0], ["Bi", "2a", 0.1847, 0, 0.5195], ["Bi", "2a", 0.7113, 0, 0.6463], ["O", "2a", 0.1048, 0, 0.9884], ["O", "2a", 0.4942, 0, 0.8608], ["O", "4b", 0.0325, 0.1886, 0.4945], ["O", "4b", 0.259, 0.3189, 0.9482]]}}, "values": {"formation_energy_eV_per_atom": -2.462, "energy_above_hull_meV_per_atom": 72, "cohesive_energy_eV_per_atom": 5.43, "band_gap_eV": 3.38, "gap_is_direct": false, "least_direct_gap_eV": 3.49, "density_g_per_cm3": 7.96, "volume_Å3_per_atom": 17.29, "magnetic_order": "antiferromagnetic", "kind_of_order_is_decided_in_this_method": true, "net_moment_μB_per_formula_unit": 0.0, "formation_energy_with_spin_orbit_eV_per_atom": -2.385, "band_gap_with_spin_orbit_eV": 3.19, "dimensions_of_bonding": 3, "is_polar": true, "nearest_neighbours_Å": {"Bi–O": 2.1, "Gd–O": 2.24}, "neighbours": {"Gd": "6 O at 2.24 to 2.42 Å [GdO₆ octahedron, angles 74 to 119°]", "Bi1": "4 O (2 at 2.12, 1 at 2.18 and 1 at 2.49 Å) [BiO₄, all to one side, with angles of 76, 81, 99 and 144°]", "Bi2": "3 O (2 at 2.10 and 1 at 2.15 Å) [BiO₃ trigonal pyramid]", "O1": "2 Bi at 2.18 and 2.49 Å and 2 Gd at 2.33 Å", "O2, O3 and O4": "1 Bi at 2.10 to 2.15 Å and 2 Gd at 2.24 to 2.42 Å"}, "shortest_distances_of_other_pairs_Å": {"Gd–Bi": 3.33}, "lowest_mixture_of_other_formulas": [{"formula": "Gd3Bi5O12", "space_group": "I-43m", "share_of_atoms": 0.8, "formation_energy_eV_per_atom": -2.237, "structure_is_by_analogy": true}, {"formula": "Gd2O3", "space_group": "Ia-3", "share_of_atoms": 0.2, "formation_energy_eV_per_atom": -3.722, "structure_is_from": "the Materials Project"}], "energy_above_that_mixture_meV_per_atom": 72}, "measured": ["Measured on BiGdO3 (fluorite-type cubic, Fm-3m): band gap 2.25 eV (powder, UV-Vis diffuse reflectance)."], "notes_on_the_results": {"notes": ["The lowest orders that were compared lie within 1 meV per magnetic atom of each other, so in this method the crystal would order only below about 10 K, if at all, unless other pairs of spins couple more strongly.", "Through its 6 O, Gd shares edges with 3 Bi, and corners with 6 Gd (Gd–O–Gd 131 to 150°) and 1 Bi. Through its 4 O, Bi1 shares edges with 4 Gd, and corners with 2 Bi (Bi–O–Bi 144°). Through its 3 O, Bi2 shares edges with 2 Gd, and corners with 2 Gd.", "Another structure of this formula, one from Alexandria in space group R-3, lies 9 meV per atom above the crystal.", "Without spin–orbit coupling, a wide gap in r²SCAN of an oxide of Bi is typically within about 10% of the measured edge of absorption."]}, "run_times": {"relaxation_and_ground_state": ["The learned potential PET-OMat, first guess at the structure, which DFT may not use (10 atoms): 9 s on 4 vCPUs (AMD EPYC).", "r²SCAN single point, 11 runs (spin-polarised): from 9 s (10 atoms, 54 k-points, light settings) to 20 s (10 atoms, 54 k-points) on 4 vCPUs (AMD EPYC), summing to 2.3 min.", "r²SCAN single point, 3 runs (spin-polarised): from 10 s (20 atoms, 32 k-points, light settings) to 27 s (20 atoms, 108 k-points) on 16 vCPUs (AMD EPYC), summing to 52 s.", "r²SCAN relaxation (10 atoms, 54 k-points, spin-polarised, 7 steps): 18 s on 16 vCPUs (AMD EPYC).", "r²SCAN single point with band energies, 4 runs (20 atoms, spin-polarised): from 13 s (24 k-points, bands at 15 k-points) to 45 s (108 k-points, bands at 77 k-points) on 16 vCPUs (AMD EPYC), summing to 1.9 min.", "r²SCAN+SOC single point with band energies, 2 runs (20 atoms, 24 k-points): 2.5 min (bands at 15 k-points) and 20 min (with a search for the band edges over many further k-points) on 16 vCPUs (AMD EPYC).", "Together these used 7.0 vCPU-hours."]}}